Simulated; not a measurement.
{"formula": "Ba12CaAu6", "space_group": "Im-3", "property": "orbital make-up of the electronic states", "method": {"name": "r²SCAN, with Löwdin's projections of the states", "program": "our DFT code", "known_error": "In our tests on 61 crystals, our DFT code and VASP agreed within 0.05 eV on a centre and 1 point on a share nine times in ten, but another choice of orbitals often changes a share by 10 to 60% of itself, and typically moves a centre by 0.1 eV, or by 0.3 for an early metal's d and 0.7 for a metal's p."}, "notes": ["Our DFT code projects the states on free atoms' orbitals, made orthogonal by Löwdin's method, and our own script averages over energy, so counts and shares are approximate.", "The values leave out spin–orbit coupling.", "The remaining notes are on the crystal's structure and ground state.", "r²SCAN can give a metal moments that are too large, or that the real one lacks, and can choose the wrong order."], "caution": "Some of these results are doubtful; see the notes after them.", "structure": {"cell": {"a": 12.037}, "sites": [["Ba", "24g", 0, 0.1773, 0.3195], ["Ca", "2a", 0, 0, 0], ["Au", "12e", 0.1229, 0, 0.5]], "relaxed_in": "r²SCAN", "starting_structure": "a calculated one from the Alexandria database"}, "values": {"filled_shells": null, "shares_at_the_fermi_level_percent": null}, "ground_state": {"method": "r²SCAN", "program": "our DFT code", "energy_above_hull_meV_per_atom": 36, "magnetic_order": "ferromagnetic", "kind_of_order_is_decided_in_this_method": false}, "notes_on_the_results": {"notes": ["A run for this analysis departs from the ground state's: a moment differs by 0.66 μB. So one of the two isn't converged, or they are in different states. For that reason its figures, which follow, don't count as the crystal's values. Filled states per atom, of the shells that this analysis covers, with their centre, and in brackets their mean energies around the 10% and the 90% mark: Ba 5p, 6.0 electrons at −14.54 eV (−14.73 to −14.40); Au 5d, 9.8 electrons at −4.70 eV (−5.28 to −4.28). Energies are from the Fermi level, and states are counted down to −12 eV, or −17 for Ba 5p. A shell may have gaps between its marks, and a little weight in a distant band can pull either one far out.", "A run for this analysis departs from the ground state's: a moment differs by 0.66 μB. So one of the two isn't converged, or they are in different states. For that reason its figures, which follow, don't count as the crystal's values. States at the Fermi level, per eV and per atom of each element: Ba 5d 1.105, Ca 3d 0.399 and Au 5d 0.028. So the states there are 76% Ba 5d, 2% Ca 3d, 1% Au 5d and 21% in other orbitals. The d shell of Ba is wide enough to take in part of its neighbours' states, so its share can be too high. All the states, of both spins, per eV and atom: 0.916 at the Fermi level. Below it they average 0.939 over 0.3 eV and 0.628 over 1.5 eV, and above it 1.243 and 1.283. Within 1.5 eV of the Fermi level, and averaged over about 0.1 eV, that density is highest (2.21) at +0.90 eV, and stays above half of that from +0.73 to +1.13 eV. It is lowest (0.079) at the lower end of that range.", "The remaining notes are on the crystal's structure and ground state.", "The magnetic order is undecided, since no order with opposed spins was tried."]}, "run_times": {"this_property": ["Our DFT code, r²SCAN single point with density of states, 8 runs (19 atoms, 8×8×8 k-mesh for the density of states, spin-polarised): from 1.9 min (4×4×4 k-mesh) to 11 min (7×7×7 k-mesh) on 16 vCPUs, summing to 49 min.", "Of these, the runs added for the analysis of the shells (methods run: r²SCAN) used 6.1 vCPU-hours.", "Of these, the runs added for the analysis of the Fermi level (methods run: r²SCAN) used 7.0 vCPU-hours.", "A calculation may also rest on runs that weren't added for it."]}}